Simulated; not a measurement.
{"formula": "SrCu2O2", "space_group": "I4_1/amd", "property": "barrier to an ion's migration", "of": {"ion": "Cu", "charge": 1, "mechanism": "interstitial", "path": "the easiest"}, "method": {"name": "r²SCAN in a supercell, on paths from nudged elastic bands in the learned potential PET-MAD", "program": "The DFT code, with UPET 0.3.1 and ASE 3.30 for the paths", "known_error": "For insulators' own interstitials we have compared only four barriers with measurements, and plain r²SCAN was 0.2 to 0.4 eV too low for F in three fluorites, and 0.06 for Ag in AgBr."}, "notes": ["The barrier is the least energy, above the lowest form of one isolated interstitial, at which the hops that were found join into an endless path. The energy to make the interstitial, its binding to other defects, and zero-point motion are left out.", "The supercell has 80 atoms and repeats every 10.9 Å, with the crystal's lattice held. The interstitial is made by adding Cu⁺, against a uniform background charge, so no polaron goes with it.", "The potential's own figures, the hops' lengths and the size corrections come from structures that the learned potential PET-MAD relaxed and DFT didn't. The potential was trained on r²SCAN, and has no notion of charge.", "Each energy has its own size correction, for the strain between the defect and its periodic copies, which the potential finds in a cell of 320 atoms.", "Fixed settings of the search for hops, unless a run says otherwise: BFGS relaxes the defect's forms to 0.015 eV/Å or for 150 steps, whichever comes first. Each hop is first relaxed halfway along, in up to 5 of the roomiest ways past the atoms in between. Only hops that may bear on a barrier, and a few more, get a band, by one of those ways. Another way gets one only if its middle lies below that band's top, so a lower way can be missed. A band starts with 5 to 9 images between its ends, and has springs of 1 eV/Å² and the improved tangent. FIRE moves it to 0.3 eV/Å or for 25 steps, and then, with its top image climbing and looser limits for the others, to 0.04 eV/Å or for 80 steps. A band that passes a resting place is split there. A top image that hasn't settled is then moved on its own, by BFGS. A hop is given up if its ends relax to other places, if over 0.12 eV/Å is left on its top image, or if an atom jumps over 2.2 Å between images. In a larger cell BFGS relaxes each form and saddle to 0.01 eV/Å or for 110 steps, with a saddle kept from moving along its band. Any band still running 120 minutes into the search is stopped, and so is any relaxation at 180 minutes.", "Fixed settings of DFT's correction of a hop: it takes up to 10 quasi-Newton steps, which start from the potential's force constants and move no atom over 0.2 Å. They end once the next is predicted to change the energy by under 0.02 eV, or 0.06 after the last that is allowed, and that change is added. A saddle whose first forces reach 0.15 eV/Å (rms) is also tested by a step off it, if any step is left.", "The remaining notes are on the crystal's structure and ground state.", "r²SCAN binds monovalent Cu in oxides too weakly against divalent Cu and the metal, by about 0.1 eV for each Cu atom in our test against measurement. So it makes Cu₂O unstable against CuO and Cu, though the real one is stable.", "r²SCAN puts Cu's and Ag's filled d levels too high, so such a compound's gap is typically 0.8 to 1.5 eV too narrow, and can close."], "values": {"barrier_eV": 0.08, "path_crosses_the_crystal": "in all three directions", "hops_calculated_in_DFT": [{"between": "two like forms of the interstitial", "atoms_move_by_Å": [1.32, 1.15, 1.15], "saddle_above_the_lowest_form_eV": 0.08}], "neighbours_of_the_ion_that_moves_farthest": {"at_the_limiting_saddle": "2 O at 2.09 Å, 2 more O at 2.75 Å and 3 Sr at 3.12 to 3.32 Å", "nearest_other_atom_there": "Cu at 2.29 Å", "nearest_O_there_had_they_not_moved": "2.23 Å"}, "size_correction_in_the_barrier_eV": 0.0, "by_the_learned_potential_alone": {"barrier_eV": 0.13, "energies_along_the_limiting_hop_without_size_correction_eV": [0.0, 0.04, 0.11, 0.13, 0.11, 0.04, 0.0], "limiting_hop_bows_by_Å": 0.1}}, "structure": {"origin_choice": 2, "cell": {"a": 5.459, "c": 9.795}, "sites": [["Sr", "4a", 0, 0.75, 0.125], ["Cu", "8d", 0, 0, 0.5], ["O", "8e", 0, 0.25, 0.1251]], "relaxed_in": "r²SCAN", "starting_structure": "a calculated one from the Materials Project"}, "ground_state": {"method": "r²SCAN", "program": "dft", "energy_above_hull_meV_per_atom": 29, "magnetic_order": "none"}, "notes_on_the_results": {"notes": ["As the potential relaxes it, without DFT, the interstitial is a pair of Cu atoms 2.30 Å apart, in place of one on a site of Cu.", "On the potential's interstitial and saddle, r²SCAN found forces of 0.09 eV/Å (rms). Relaxing them in r²SCAN moved atoms by up to 0.11 Å. That took 1 step for the interstitial and 1 step for the saddle.", "In the supercell the potential has 0.13 eV for the saddle that limits its own easiest path, and on the same structures, with no atom moved, a second potential, PET-OMat, has 0.12 eV.", "The search follows a limited number of forms and hops, and can miss a lower path. Of 2 candidate hops, all were followed to a saddle, and 1 of those proved to be several hops in a row."]}, "run_times": {"this_property": ["The learned potential PET-MAD, relaxations and nudged elastic bands for an interstitial's hops, then single points of the smaller cell in PET-OMat (81 atoms, at least 2 paths, minima and saddles relaxed again with 321 atoms): 2.9 min on 16 vCPUs (AMD EPYC).", "The learned potential PET-MAD, finite-difference Hessian to precondition DFT's steps, 2 runs (81 atoms): 80 to 81 s each on 4 vCPUs (AMD EPYC).", "r²SCAN single point, 4 runs (81 atoms, 1 k-point, charged cell): 34 to 39 s each on 4 vCPUs (AMD EPYC), summing to 2.5 min.", "Together these used 67 vCPU-minutes."]}}